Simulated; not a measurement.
{"formula": "FeRhPt14", "space_group": "Amm2", "property": "relaxed structure and formation energy", "method": {"name": "r²SCAN", "program": "dft", "known_error": "On magnetic metals in our tests, it missed measured formation enthalpies by 0.08 eV per atom and volumes by 2% on average. Its competing phases and elements may have used any of our builds. Put on one zero, their energies agreed within 0.13 meV per atom in nine of ten, but about one magnetic run in fifty ended in another state."}, "notes": ["A learned potential took the relaxation's first steps, and DFT finished it. No distortion of lower symmetry was looked for, except any that an order of spins or orbitals brings, so the crystal may be unstable against one.", "The values with spin–orbit coupling rest on a further run, with no atom moved and the spins started along c. All the others leave it out.", "The hull is built from a list of measured and predicted phases of these elements, in the same method. Most of those were relaxed by a learned potential and then loosely by DFT, which in a few left the potential's cell as it was.", "In our tests the cohesive energies of 22 transition metals missed by 0.4 eV per atom on average, and a compound carries its elements' errors in proportion.", "The states at the Fermi level are averaged over about 0.1 eV.", "A label such as Pt1 counts that element's sites, in the structure's order.", "The formation energy is relative to ferromagnetic bcc Fe, fcc Rh and fcc Pt.", "Our list of phases has no other structure of this formula, so none was compared.", "r²SCAN puts the magnetic metals Cr, Fe and Co too low in energy beside many of their compounds, so one that has been made can seem unstable, most of all where that element is among its competing phases. In our tests, the formation energies of CoSb, Co₂P, Zr₂Co, HfCo₂, FeGe, FeSi and Cr₃Si lay about 0.1 to 0.2 eV per atom above measured ones, but those of Pt's alloys with Cr or Fe (CrPt₃, FePt, FePt₃ and Fe₃Pt) lay about as far below.", "The magnetic orders were compared without spin–orbit coupling, which is strong on Rh, and can change which is lowest.", "r²SCAN can give a metal moments that are too large, or that the real one lacks, and can choose the wrong order."], "values": {"formation_energy_eV_per_atom": -0.053, "energy_above_hull_meV_per_atom": 48, "cohesive_energy_eV_per_atom": 5.65, "band_gap_eV": 0.0, "states_at_fermi_level_per_eV_per_atom": 1.22, "unenhanced_sommerfeld_coefficient_mJ_per_K2_per_mol_of_atoms": 2.88, "density_g_per_cm3": 19.82, "volume_Å3_per_atom": 15.13, "magnetic_order": "ferromagnetic", "kind_of_order_is_decided_in_this_method": true, "net_moment_μB_per_formula_unit": 9.37, "formation_energy_with_spin_orbit_eV_per_atom": -0.048, "band_gap_with_spin_orbit_eV": 0.0, "states_at_fermi_level_with_spin_orbit_per_eV_per_atom": 1.25, "dimensions_of_bonding": 3, "is_polar": true, "nearest_neighbours_Å": {"Fe–Pt": 2.72, "Rh–Pt": 2.73, "Pt–Pt": 2.74}, "neighbours": {"Fe": "10 Pt at 2.72 to 2.77 Å and 2 Rh at 2.76 Å [anticuboctahedron]", "Rh": "10 Pt at 2.73 to 2.79 Å and 2 Fe at 2.76 Å [anticuboctahedron]", "Pt1, Pt2 and Pt6": "12 Pt at 2.76 to 2.86 Å [anticuboctahedron]", "Pt3": "1 Fe at 2.73 Å and 11 Pt at 2.74 to 2.85 Å [cuboctahedron]", "Pt4": "11 Pt at 2.75 to 2.82 Å and 1 Rh at 2.76 Å [cuboctahedron]", "Pt5": "8 Pt (2 at 2.74, 3 at 2.75 and 3 at 2.77 Å), 2 Rh at 2.74 and 2.79 Å and 2 Fe at 2.76 and 2.77 Å [anticuboctahedron]", "Pt7": "1 Fe at 2.72 Å, 1 Rh at 2.73 Å and 10 Pt at 2.74 to 2.86 Å [cuboctahedron]"}, "lowest_mixture_of_other_formulas": [{"formula": "FePt8", "space_group": "I4/mmm", "share_of_atoms": 0.562, "formation_energy_eV_per_atom": -0.168, "structure_is_from": "Alexandria"}, {"formula": "RhPt4", "space_group": "I4/m", "share_of_atoms": 0.312, "formation_energy_eV_per_atom": -0.02, "structure_is_from": "Alexandria"}, {"formula": "Pt", "share_of_atoms": 0.125}], "energy_above_that_mixture_meV_per_atom": 48}, "structure": {"cell": {"a": 9.154, "b": 5.521, "c": 9.579}, "sites": [["Fe", "2a", 0, 0, 0], ["Rh", "2a", 0, 0, 0.499], ["Pt", "2b", 0.5, 0, 0.1659], ["Pt", "2b", 0.5, 0, 0.6662], ["Pt", "4c", 0.2437, 0, 0.8355], ["Pt", "4c", 0.2476, 0, 0.3346], ["Pt", "4d", 0, 0.2488, 0.2513], ["Pt", "4e", 0.5, 0.2497, 0.9163], ["Pt", "8f", 0.2416, 0.2487, 0.0827]], "relaxed_in": "r²SCAN", "before_relaxation": {"source": "a calculated one from the Alexandria database", "space_group": "Amm2", "cell": {"a": 9.23, "b": 5.57, "c": 9.641}, "sites": [["Fe", "2a", 0, 0, 0], ["Rh", "2a", 0, 0, 0.4991], ["Pt", "2b", 0.5, 0, 0.1659], ["Pt", "2b", 0.5, 0, 0.6662], ["Pt", "4c", 0.2442, 0, 0.835], ["Pt", "4c", 0.2484, 0, 0.334], ["Pt", "4d", 0, 0.2492, 0.2509], ["Pt", "4e", 0.5, 0.2496, 0.9165], ["Pt", "8f", 0.2422, 0.2485, 0.0822]]}}, "run_times": {"relaxation_and_ground_state": ["The learned potential PET-OMat, first guess at the structure, which DFT may not use (16 atoms): 8 s on 4 vCPUs (AMD EPYC).", "r²SCAN single point, 2 runs (16 atoms): 45 s (128 k-points, light settings) and 54 s (48 k-points, spin-polarised) on 4 vCPUs (Intel Xeon).", "r²SCAN single point, 12 runs (spin-polarised): from 24 s (16 atoms, 128 k-points, light settings) to 5.1 min (32 atoms, 432 k-points) on 16 vCPUs (Intel Xeon), summing to 24 min.", "r²SCAN relaxation, 3 runs (spin-polarised): from 78 s (16 atoms, 180 k-points, 5 steps) to 3.9 min (16 atoms, 1,008 k-points, 4 steps) on 16 vCPUs (Intel Xeon), summing to 7.5 min.", "r²SCAN single point with band energies (16 atoms, 1,008 k-points, bands at 154 k-points, spin-polarised): 4.8 min on 16 vCPUs (Intel Xeon).", "r²SCAN single point with density of states (16 atoms, 108 k-points, 864-point k-mesh for the density of states, spin-polarised): 82 s on 16 vCPUs (Intel Xeon).", "r²SCAN+SOC single point with density of states (16 atoms, 108 k-points, 864-point k-mesh for the density of states): 4.7 min on 16 vCPUs (Intel Xeon).", "Together these used 11 vCPU-hours."]}}